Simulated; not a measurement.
{"formula": "Pd3Sn2Sb", "space_group": "Cmcm", "property": "relaxed structure and formation energy", "method": {"name": "r²SCAN", "program": "dft", "known_error": "On alloys and other crystals with few anions or none in our tests, it missed measured formation enthalpies by 0.05 eV per atom and volumes by 1.5% on average. Its competing phases and elements may have used any of our builds. Put on one zero, their energies agreed within 0.13 meV per atom in nine of ten, but about one magnetic run in fifty ended in another state."}, "notes": ["A learned potential took the relaxation's first steps, and DFT finished it. No distortion of lower symmetry was looked for, except any that an order of spins or orbitals brings, so the crystal may be unstable against one.", "The values with spin–orbit coupling rest on a further run, with no atom moved. All the others leave it out.", "The hull is built from a list of measured and predicted phases of these elements, in the same method. Most of those were relaxed by a learned potential and then loosely by DFT, which in a few left the potential's cell as it was.", "In our tests the cohesive energies of 22 transition metals missed by 0.4 eV per atom on average, and a compound carries its elements' errors in proportion.", "The states at the Fermi level are averaged over about 0.1 eV.", "A label such as Pd1 counts that element's sites, in the structure's order.", "The formation energy is relative to fcc Pd (ferromagnetic in r²SCAN, unlike the real metal; the moments lower that metal by about 10 meV per Pd atom), grey Sn and rhombohedral Sb.", "Our list of phases has no other structure of this formula, so none was compared.", "r²SCAN puts grey tin, the reference for Sn, about 0.1 eV per atom too far below white tin, the metal (against the real difference in Mehl et al., arXiv:2010.07168). So a metal's formation energy can be about 0.1 eV too high for each Sn atom, as our fit to measured intermetallics also finds, with a wide scatter. That changes its energy above the hull only where elemental Sn is a competing phase."], "structure": {"cell": {"a": 12.234, "b": 7.015, "c": 5.659}, "sites": [["Pd", "4a", 0, 0, 0], ["Pd", "8e", 0.3357, 0, 0], ["Sn", "8g", 0.1693, 0.1632, 0.25], ["Sb", "4c", 0, 0.6717, 0.25]], "relaxed_in": "r²SCAN", "before_relaxation": {"source": "a calculated one from the Alexandria database", "space_group": "Cmcm", "cell": {"a": 12.255, "b": 7.087, "c": 5.737}, "sites": [["Pd", "4a", 0, 0, 0], ["Pd", "8e", 0.3362, 0, 0], ["Sn", "8g", 0.1691, 0.1647, 0.25], ["Sb", "4c", 0, 0.6723, 0.25]]}}, "values": {"formation_energy_eV_per_atom": -0.478, "energy_above_hull_meV_per_atom": 4, "cohesive_energy_eV_per_atom": 4.04, "band_gap_eV": 0.0, "states_at_fermi_level_per_eV_per_atom": 0.47, "unenhanced_sommerfeld_coefficient_mJ_per_K2_per_mol_of_atoms": 1.1, "density_g_per_cm3": 9.28, "volume_Å3_per_atom": 20.24, "magnetic_order": "none", "formation_energy_with_spin_orbit_eV_per_atom": -0.471, "band_gap_with_spin_orbit_eV": 0.0, "states_at_fermi_level_with_spin_orbit_per_eV_per_atom": 0.47, "dimensions_of_bonding": 3, "is_polar": false, "nearest_neighbours_Å": {"Pd–Sb": 2.7, "Pd–Sn": 2.73}, "neighbours": {"Pd1": "2 Sb at 2.70 Å, 4 Sn at 2.76 Å and 2 Pd at 2.83 Å", "Pd2": "4 Sn (2 at 2.73 and 2 at 2.75 Å), 2 Sb at 2.74 Å and 2 Pd at 2.83 Å", "Sn": "6 Pd (2 at 2.73, 2 at 2.75 and 2 at 2.76 Å) [distorted trigonal prism]", "Sb": "6 Pd (2 at 2.70 and 4 at 2.74 Å) [distorted trigonal prism]"}, "shortest_distances_of_other_pairs_Å": {"Sn–Sn": 3.64, "Sn–Sb": 3.69, "Sb–Sb": 3.72}, "lowest_mixture_of_other_formulas": [{"formula": "Pd2SnSb", "space_group": "P-6m2", "share_of_atoms": 0.667, "formation_energy_eV_per_atom": -0.472, "structure_is_by_analogy": true}, {"formula": "PdSn", "space_group": "Pnma", "share_of_atoms": 0.333, "formation_energy_eV_per_atom": -0.503, "structure_is_from": "the Materials Project"}], "energy_above_that_mixture_meV_per_atom": 4}, "notes_on_the_results": {"notes": ["The relaxed crystal is itself among the listed phases, one from Alexandria.", "No lower state came from starting with parallel spins."]}, "run_times": {"relaxation_and_ground_state": ["The learned potential PET-MAD, first guess at the structure, which DFT may not use (12 atoms): 9 s on 4 vCPUs (AMD EPYC).", "r²SCAN single point, 5 runs (12 atoms): from 11 s (120 k-points, light settings) to 30 s (360 k-points) on 4 vCPUs (AMD EPYC), summing to 1.7 min.", "r²SCAN relaxation (12 atoms, 160 k-points, 5 steps): 14 s on 16 vCPUs (AMD EPYC).", "r²SCAN single point with band energies (12 atoms, 192 k-points, bands at 166 k-points): 17 s on 16 vCPUs (AMD EPYC).", "r²SCAN single point with density of states (12 atoms, 80 k-points, 640-point k-mesh for the density of states): 15 s on 16 vCPUs (AMD EPYC).", "r²SCAN+SOC single point with density of states (12 atoms, 80 k-points, 640-point k-mesh for the density of states): 35 s on 16 vCPUs (AMD EPYC).", "Together these used 29 vCPU-minutes."]}}